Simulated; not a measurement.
{"formula": "Ba2MnPdO6", "space_group": "R-3m", "property": "relaxed structure and formation energy", "method": {"name": "r²SCAN+U (U = 1.7 eV on Mn)", "program": "dft", "known_error": "On oxides and halides with a U in our tests, it missed measured formation enthalpies by 0.03 eV per atom and volumes by 1% on average. Its competing phases and elements may have used one too. Put on one zero, their energies agreed within 0.13 meV per atom in nine of ten, but about one magnetic run in fifty ended in another state."}, "notes": ["A learned potential took the relaxation's first steps, and DFT finished it. No distortion of lower symmetry was looked for, except any that an order of spins or orbitals brings, so the crystal may be unstable against one.", "The hull is built from a list of measured and predicted phases of these elements, in the same method. Most of those were relaxed by a learned potential and then loosely by DFT, which in a few left the potential's cell as it was.", "The energies of the metals with a U, and of O₂, F₂ and Cl₂, each have a shift that is fitted to measured formation enthalpies.", "A label such as Ba1 counts that element's sites, in the structure's order.", "The formation energy is relative to bcc Ba, Mn's fitted energy, fcc Pd (ferromagnetic in r²SCAN, unlike the real metal; the moments lower that metal by about 10 meV per Pd atom) and O₂'s fitted energy.", "Our list of phases has no other structure of this formula, so none was compared.", "Its gap is called direct or indirect in the zone of the magnetic cell, which is twice as large as the crystal's primitive cell and folds its bands.", "In our tests on oxides, the gap in r²SCAN with a U missed measured ones by 0.5 eV on average, and was about as often too wide as too narrow.", "r²SCAN+U can choose the wrong magnetic order, or give one to a crystal that really has none."], "caution": "Some of these results are doubtful; see the notes after them.", "values": {"formation_energy_eV_per_atom": -2.093, "energy_above_hull_meV_per_atom": 52, "band_gap_eV": 0.61, "gap_is_direct": false, "least_direct_gap_eV": 0.66, "density_g_per_cm3": 6.61, "volume_Å3_per_atom": 13.37, "magnetic_order": "antiferromagnetic", "kind_of_order_is_decided_in_this_method": false, "net_moment_μB_per_formula_unit": 0.0, "dimensions_of_bonding": 3, "is_polar": false, "nearest_neighbours_Å": {"Mn–O": 1.91, "Pd–O": 2.0, "Ba–O": 2.81}, "neighbours": {"Ba1 and Ba2": "12 O at 2.81 to 3.06 Å", "Mn1 and Mn2": "6 O at 1.91 to 1.92 Å [MnO₆ octahedron, angles 84 to 96°]", "Pd": "6 O (3 at 2.00 and 3 at 2.03 Å) [PdO₆ octahedron, angles 80 to 96°]", "O1 and O2": "1 Mn at 1.91 to 1.92 Å, 1 Pd at 2.00 to 2.03 Å (Mn–O–Pd 82 to 174°) and 4 Ba at 2.81 to 3.06 Å"}, "shortest_distances_of_other_pairs_Å": {"Mn–Pd": 2.55, "Ba–Pd": 3.39, "Ba–Mn": 3.48, "Ba–Ba": 4.0}, "lowest_mixture_of_other_formulas": [{"formula": "BaMnO3", "space_group": "P6_3mc", "share_of_atoms": 0.5, "formation_energy_eV_per_atom": -2.539, "structure_is_from": "the Materials Project"}, {"formula": "BaPdO3", "space_group": "P6_3cm", "share_of_atoms": 0.5, "formation_energy_eV_per_atom": -1.752, "structure_is_by_analogy": true}], "energy_above_that_mixture_meV_per_atom": 52}, "structure": {"cell": {"a": 5.717, "c": 28.336}, "sites": [["Ba", "6c", 0, 0, 0.1227], ["Ba", "6c", 0, 0, 0.2902], ["Mn", "3a", 0, 0, 0], ["Mn", "3b", 0, 0, 0.5], ["Pd", "6c", 0, 0, 0.4099], ["O", "18h", 0.149, 0.851, 0.4574], ["O", "18h", 0.1569, 0.8431, 0.04]], "relaxed_in": "r²SCAN+U (U = 1.7 eV on Mn)", "before_relaxation": {"source": "a calculated one from the Alexandria database", "space_group": "R-3m", "cell": {"a": 5.824, "c": 28.819}, "sites": [["Ba", "6c", 0, 0, 0.1235], ["Ba", "6c", 0, 0, 0.2886], ["Mn", "3a", 0, 0, 0], ["Mn", "3b", 0, 0, 0.5], ["Pd", "6c", 0, 0, 0.4093], ["O", "18h", 0.1493, 0.8507, 0.4576], ["O", "18h", 0.157, 0.843, 0.0413]]}}, "notes_on_the_results": {"notes": ["Through its 12 O, Ba1 shares faces with 7 Ba, 4 Mn and 3 Pd, and corners with 9 Ba and 3 Pd. Through its 12 O, Ba2 shares faces with 7 Ba, 3 Mn and 4 Pd, and corners with 9 Ba and 3 Mn. Through its 6 O, Mn1 shares faces with 8 Ba, and corners with 6 Pd. Through its 6 O, Mn2 shares faces with 6 Ba and 2 Pd, and corners with 6 Ba. Through its 6 O, Pd shares faces with 7 Ba and 1 Mn, and corners with 3 Ba and 3 Mn.", "The magnetic order is undecided, since the lowest states are too close to rank with confidence.", "Occupations of the d shells' natural orbitals, out of 1 for each spin, with U = 1.7 eV on Mn: Mn1, majority 0.99 × 3, 0.48 × 2 and minority 0.29 × 2, 0.16 × 3; Mn2, majority 1.00, 0.99 × 2, 0.49 × 2 and minority 0.33 × 2, 0.14 × 2, 0.13."]}, "run_times": {"relaxation_and_ground_state": ["The learned potential PET-OMat, first guess at the structure, which DFT may not use (20 atoms): 8 s on 4 vCPUs (Intel Xeon).", "r²SCAN+U single point, 10 runs (20 atoms): from 14 s (64 k-points, light settings) to 44 s (32 k-points, spin-polarised) on 4 vCPUs (AMD EPYC), summing to 4.4 min.", "r²SCAN+U single point, 11 runs (spin-polarised): from 13 s (20 atoms, 128 k-points, light settings) to 3.3 min (80 atoms, 64 k-points, light settings) on 16 vCPUs (AMD EPYC), summing to 8.2 min.", "r²SCAN+U search for the lowest filling of the orbitals (20 atoms, 16 k-points, spin-polarised, light settings): 38 s on 4 vCPUs (AMD EPYC).", "r²SCAN+U relaxation (20 atoms, 64 k-points, spin-polarised, 6 steps): 16 s on 16 vCPUs (AMD EPYC).", "r²SCAN+U single point with band energies, 3 runs (40 atoms, 100 k-points, spin-polarised): from 78 s (bands at 20 k-points) to 2.6 min (bands at 108 k-points) on 16 vCPUs (AMD EPYC), summing to 5.7 min.", "Together these used 4.1 vCPU-hours."]}}